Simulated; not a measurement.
{"formula": "YMg2Sb2", "space_group": "P-3m1", "property": "Mössbauer parameters", "of": {"nucleus": "121Sb"}, "method": {"name": "r²SCAN+rVV10", "program": "dft", "known_error": "In our tests its isomer shifts missed 16 measured ones by 0.5 mm/s on average, and its quadrupole couplings missed 83 measured ones of various elements, three of them Sb's, by 10% in the median."}, "notes": ["The parameters are for atoms at rest. Velocities are for the γ ray of 37.13 keV. The coupling is eQVzz, for the ground level's tabulated quadrupole moment Q of −543 mb (Stone, IAEA, INDC(NDS)-0833, 2021).", "The isomer shift is against InSb, from the density at the nucleus by a straight line that is fitted to the measured shifts of 16 sites. In our tests that line put InSb itself at +0.47 mm/s, and not at zero. How well it ranks similar crystals hasn't been tested.", "Spin–orbit coupling is left out, which can move the gradients at and beside Sb. In our tests it moved some heavy elements' by next to nothing, and Bi's in Bi₂Se₃ by over half."], "values": {"sites": {"Sb": {"isomer_shift_mm_per_s": 1.78, "quadrupole_coupling_mm_per_s": 0.38, "Vzz_1e21_V_per_m2": -0.87, "asymmetry": 0, "Vzz_axis": "along c (towards a neighbouring Mg)"}}}, "structure": {"cell": {"a": 4.624, "c": 7.239}, "sites": [["Y", "1a", 0, 0, 0], ["Mg", "2d", "1/3", "2/3", 0.3587], ["Sb", "2d", "1/3", "2/3", 0.7588]], "relaxed_in": "r²SCAN+rVV10", "starting_structure": "a calculated one from the Alexandria database"}, "ground_state": {"method": "r²SCAN+rVV10", "program": "dft", "energy_above_hull_meV_per_atom": 68, "magnetic_order": "none"}, "notes_on_the_results": {"notes": ["By Löwdin's projections, Sb's valence shell holds 1.66 s and 4.60 p electrons, of which the p orbital along the axis of Vzz holds 1.54 electrons, and the two across it 1.53 each on average. These counts move charge from anions to cations, so they compare only between sites with like neighbours, and to about 0.03 electron. In our tests an imbalance of under 0.2 electron followed the gradient poorly. In a few test crystals an s electron was worth about −19 mm/s of shift, and a p electron +1."]}, "run_times": {"this_property": ["r²SCAN+rVV10 single point with electric field gradients, 2 runs (5 atoms): 7 s (1,728 k-points) and 12 s (3,600 k-points) on 16 vCPUs (Intel Xeon).", "r²SCAN+rVV10 single point (5 atoms, 756 k-points): 18 s on 4 vCPUs (Intel Xeon).", "Together these used 6.3 vCPU-minutes."]}}